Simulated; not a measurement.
{"formula": "KLaIn2Br6", "space_group": "R3", "property": "band gap", "method": {"name": "HSE06, without phonons or spin–orbit coupling, but for the values that name the coupling", "program": "dft", "known_error": "In our tests on 31 oxides and halides of Zn, Cd, Ga, In, Ge, Sn or Sb, HSE06's gap was nearly always narrower than the measured one, by 0.55 eV on average."}, "notes": ["HSE06's band edges were sought on its k-mesh, at points where the ground state's bands lie at or near their edges, and where its own levels pointed to a narrower gap. So a place that symmetry doesn't fix is usually taken from those bands, and is only rough.", "Coordinates of k are in the reciprocal axes of the conventional cell."], "caution": "The crystal's structure or ground state is in some doubt; see the notes after the results.", "values": {"band_gap_eV": 4.0, "gap_type": "indirect", "valence_top_at": "Γ", "conduction_bottom_at": "zone-boundary point k = (0, 0.5, 1)", "least_direct_gap_eV": 4.19, "least_direct_gap_at": "near k = (0.52, −0.26, 1.11)", "band_gap_with_spin_orbit_eV": 3.91}, "structure": {"cell": {"a": 8.29, "c": 18.925}, "sites": [["K", "3a", 0, 0, 0], ["La", "3a", 0, 0, 0.4824], ["In", "3a", 0, 0, 0.2589], ["In", "3a", 0, 0, 0.7739], ["Br", "9b", -0.0063, 0.3938, 0.2216], ["Br", "9b", 0.0655, 0.6695, 0.0463]], "relaxed_in": "r²SCAN+rVV10", "starting_structure": "a calculated one from the Alexandria database"}, "ground_state": {"method": "r²SCAN+rVV10", "program": "dft", "energy_above_hull_meV_per_atom": 81, "band_gap_eV": 3.26, "magnetic_order": "none"}, "notes_on_the_results": {"notes": ["The gap with spin–orbit coupling is HSE06's, less the 0.09 eV that the coupling takes from the gap in r²SCAN on this structure.", "The remaining notes are on the crystal's structure and ground state.", "The crystal's relaxation moved far from the starting structure."]}, "run_times": {"this_property": ["HSE06 single point with band energies (10 atoms, 16 k-points, bands at 3 k-points): 30 s on 16 vCPUs (Intel Xeon).", "r²SCAN single point, 2 runs (10 atoms): 10 s (3×3×3 k-mesh) and 23 s (5×5×5 k-mesh) on 4 vCPUs (Intel Xeon).", "r²SCAN single point with band energies, 2 runs (10 atoms, 3×3×3 k-mesh): 20 s (bands at 19 k-points) and 37 s (bands at 47 k-points) on 4 vCPUs (Intel Xeon).", "r²SCAN+SOC single point with band energies (10 atoms, 3×3×3 k-mesh, with a search for the band edges over many further k-points): 41 s on 16 vCPUs (Intel Xeon).", "Together these used 25 vCPU-minutes.", "Of these, the runs added for a study of the band edges with spin–orbit coupling (methods run: r²SCAN, r²SCAN+SOC) used 17 vCPU-minutes.", "A calculation may also rest on runs that weren't added for it."]}}